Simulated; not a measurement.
{"formula": "BaYS2", "space_group": "R-3m", "property": "optical response and colour of a metal", "method": {"name": "r²SCAN+rVV10", "program": "dft", "known_error": "In our tests on 21 metals, its reflectance near 633 nm missed the measured one by 4 percentage points in the median, but by 19 to 28 in copper, TiN and AuAl₂, and in an earlier test by 38 in VN."}, "notes": ["The spectrum is that of independent particles, without local fields or spin–orbit coupling. The free electrons' damping isn't calculated, but taken as 0.1 eV. The transitions between bands are smeared by 0.1 eV, and their lifetimes, which would smooth peaks and dips, are left out.", "A reflectance is a flat surface's at normal incidence, and the colour is that of its mirror reflection in daylight. They and ε are means over polarisations. The film is free-standing and has that mean ε, and the sunlight is AM1.5G. The sphere is far smaller than the wavelength, and a value for a range is a mean over photon energy. The dip is the lowest clear local minimum from 390 to 750 nm, and its place is only rough.", "The lowest plasmon is taken as the first energy at which ε₁ rises through zero with an ε₂ under 2, or under 5 if that zero is sharp. The strongest peak of energy loss can lie far higher."], "structure": {"cell": {"a": 4.085, "c": 21.265}, "sites": [["Ba", "3a", 0, 0, 0], ["Y", "3b", 0, 0, 0.5], ["S", "6c", 0, 0, 0.2369]], "relaxed_in": "r²SCAN+rVV10", "starting_structure": "a calculated one from the Alexandria database"}, "values": {"unscreened_plasma_energy_of_free_electrons_eV": 4.54, "polarisation_of_plasmon_and_onset": "none, as they are those of the mean ε", "lowest_plasmon_eV": 2.08, "interband_onset_eV": null, "width_of_clear_window_above_plasmon_eV": 1.58, "reflectance_percent": {"450 nm": 6, "550 nm": 3, "633 nm": 44, "650 nm": 54}, "permittivity_at_633_nm": {"ε1": -0.7, "ε2": 0.72}, "dip_in_reflectance": {"wavelength_nm": 530, "reflectance_percent": 2}, "interband_ε2": {"0.5 eV": 6.9, "0.75 eV": 2.8, "1 eV": 1.6, "1.25 eV": 1.0, "1.5 eV": 0.67, "2 eV": 0.44, "3 eV": 0.31, "5 eV": 3.6}, "plasmonic_quality_−ε1/ε2_at_633_nm": 0.97, "colour_CIELAB": {"L*": 37, "a*": 54, "b*": 14, "C*": 55}, "sunlight_absorbed_by_an_opaque_piece_percent": 45, "daylight_through_a_10_nm_film_percent": 93, "width_of_hyperbolic_range_eV": 0.0, "absorption_of_a_small_sphere_in_water_um2_per_um3": {"400 to 700 nm": 9.7, "700 to 1350 nm": 43}, "mean_interband_ε2_from_800_to_2500_nm": 2.1}, "ground_state": {"method": "r²SCAN+rVV10", "program": "dft", "energy_above_hull_meV_per_atom": 7, "magnetic_order": "none"}, "notes_on_the_results": {"notes": ["The free electrons' plasma energy is 4.54 eV (4.6 across c and 4.5 along c). With the transitions between bands, the lowest plasmon lies at 2.08 eV, where the mean ε₁ rises through zero and ε₂, with the free electrons' part, is 0.66. By axis, the lowest plasmons are: 2.10 eV across c and 2.04 eV along c.", "The mean ε₂ of the transitions between bands is already over 1 at 0.3 eV, the lowest energy that is looked at, so no onset is given. But it falls under 1 higher up. Counting only energies below 5 eV, it stays there longest from 1.26 eV, and that stretch ends at 3.66 eV. It stays under 1 from the plasmon up to 3.66 eV, which is a clear window of 1.58 eV.", "Between 0.5 and 5 eV, a small sphere of it in water absorbs with its most prominent peak at 1.61 eV, where its cross-section for each volume is 161 μm² per μm³ and ε is −3.3 + 0.73i for the polarisation that absorbs most. The sphere's plasmon needs ε₁ near −3.5 and a small ε₂.", "From 7.62 eV to 8 eV, the highest that is looked at, ε₁ is negative for one polarisation and positive for another, and that is the widest of several such stretches. But to count as hyperbolic it has to be larger in size than ε₂ in both, and no such range is 0.05 eV wide. Within that stretch it comes nearest at 7.97 eV, where ε is −0.56 + 6.5i across c and 0.71 + 7.7i along c."]}, "run_times": {"this_property": ["r²SCAN+rVV10 single point with independent-particle optics (4 atoms, 578 k-points, 289-point k-mesh for the optics, 56 bands, k·p interpolation between the k-points): 34 s on 4 vCPUs (AMD EPYC)."]}}